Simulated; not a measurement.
{"formula": "ScMg3Cu4", "space_group": "P4/mmm", "property": "Bader charges", "method": {"name": "r²SCAN, with Bader's analysis of the density", "program": "our DFT code", "known_error": "In our tests on over 100 crystals, our DFT code's and VASP's mean charges of an element differed by 0.01 e in the median, and by about 0.3 e at most, in perchlorates, where our DFT code's match a calculation with all the electrons."}, "notes": ["A Bader charge is not an oxidation state: in a salt it's usually smaller, and in an alloy it also counts how the atoms share the space.", "Our own script averages the atoms' charges, and gives any maximum of the density on a bond between two like atoms of a non-metal or metalloid to those atoms.", "Electrons between the atoms, as in an electride, count as an atom's unless the density has a maximum there."], "structure": {"cell": {"a": 4.447, "c": 6.355}, "sites": [["Sc", "1a", 0, 0, 0], ["Mg", "1b", 0, 0, 0.5], ["Mg", "1c", 0.5, 0.5, 0], ["Mg", "1d", 0.5, 0.5, 0.5], ["Cu", "4i", 0, 0.5, 0.2513]], "relaxed_in": "r²SCAN", "starting_structure": "a calculated one from the Alexandria database"}, "values": {"mean_charges_e": {"Sc": 1.5, "Mg": 1.55, "Cu": -1.54}, "mean_basin_volumes_Å3": {"Sc": 11.2, "Mg": 6.0, "Cu": 24.1}}, "ground_state": {"method": "r²SCAN", "program": "our DFT code", "energy_above_hull_meV_per_atom": 65, "magnetic_order": "none"}, "run_times": {"this_property": ["Our DFT code, r²SCAN single point with Bader charges (8 atoms, 720 k-points): 18 s on 4 vCPUs (AMD EPYC)."]}}